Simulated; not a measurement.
{"formula": "AgC4N3", "space_group": "Ima2", "property": "piezoelectric response", "method": {"name": "r²SCAN+rVV10, from the Berry phases and stresses of strained cells, the Born charges and the vibrations at Γ, at 0 K, with the response to a field in r²SCAN", "program": "dft", "known_error": "In our tests of r²SCAN on three crystals like wurtzite, d₃₃ was 2 to 20% from the measured one, and a soft crystal's coefficients, or those whose electrons' and atoms' parts largely cancel, can be much further off."}, "notes": ["The coefficients are the independent ones of one domain, in Voigt's notation, with x along a and y in the plane of a and b. e is for a held strain, and d for a free crystal. Both change sign in the inverted crystal.", "The remaining notes are on the crystal's structure and ground state.", "The gap in r²SCAN+rVV10 is typically 20 to 30% too narrow, by our tests."], "caution": "Some of these results are doubtful; see the notes after them.", "values": {"largest_longitudinal_e_C_per_m2": 0.6, "largest_longitudinal_d_pC_per_N": null, "largest_shear_d_pC_per_N": null, "size_of_hydrostatic_d_pC_per_N": 0.8, "largest_longitudinal_g_mV_m_per_N": null, "largest_thickness_coupling_k2_percent": null, "largest_shear_thickness_coupling_k2_percent": null, "largest_clamped_film_e31f_C_per_m2": null, "largest_harvesting_figure_GPa": null, "e_C_per_m2": {"e15": 0.42, "e24": -0.02, "e31": 0.53, "e32": 0.02, "e33": 0.32}, "d_pC_per_N": null, "elastic_constants_GPa": {"C11": 56.0, "C12": 22.2, "C13": 51.3, "C22": 21.4, "C23": 23.8, "C33": 65.2, "C44": 9.3, "C55": 0.6, "C66": 4.9}}, "structure": {"cell": {"a": 7.872, "b": 9.461, "c": 6.375}, "sites": [["Ag", "4b", 0.25, 0.1395, 0], ["C", "4b", 0.25, 0.5525, 0.0734], ["C", "4b", 0.25, 0.6247, 0.8824], ["C", "8c", 0.0955, 0.6599, 0.789], ["N", "4b", 0.25, 0.0053, 0.7337], ["N", "8c", 0.0355, 0.1892, 0.2169]], "relaxed_in": "r²SCAN+rVV10", "starting_structure": "a calculated one from the Materials Project"}, "ground_state": {"method": "r²SCAN+rVV10", "program": "dft", "energy_above_hull_meV_per_atom": 525, "magnetic_order": "none"}, "notes_on_the_results": {"notes": ["Strain coefficients, for a free crystal, as calculated but too unsure to count: d₁₅ = 757, d₂₄ = −2.0, d₃₁ = 20.3, d₃₂ = −13.5 and d₃₃ = −6.1 pC/N.", "The longitudinal e is largest in size along (x, y, z) = (0.75, 0.00, 0.66), at +0.60 C/m². Of that, −0.11 comes from the electrons with the atoms held, and +0.71 from the atoms' shifts.", "The coupling k² of a plate's longitudinal thickness vibration is too unsure to count as a result, since a strain or a vibration is so soft that a small error in its stiffness would change it by more than a quarter. A shear thickness vibration's k² is too unsure to count as a result, since a small error in the forces would change it by more than a quarter.", "A clamped film's transverse coefficient e₃₁,f is too unsure to count as a result, since a small error in the forces would change it by more than a quarter.", "The strain coefficients d are too unsure to count one by one, since together they would change by more than a quarter with C₁₁, C₂₂, … C₆₆ each 1 GPa stiffer and the vibrations stiffer by their likely error. Most of that change comes from the elastic constants. So stiffened, the largest longitudinal d would be 45.4 pC/N, a plate's largest voltage coefficient g would be 569 mV m/N and the largest shear coefficient would be 105 pC/N. The hydrostatic coefficient, which is the polarisation that an equal pressure on all sides gives, is less sensitive, and is 0.8 pC/N in size. For a field along the polar axis, in whichever sense gives the larger result, the least of the three principal strain coefficients is −13.5 pC/N.", "Those oversensitive figures came out as follows: the longitudinal k² 10.1%, the shear k² 83.2%, e₃₁,f 1.28 C/m², e₃₁,f²/ε 10.8 GPa, the largest longitudinal d 298.1 pC/N, a plate's largest g 1273.5 mV m/N and the largest shear coefficient 757.1 pC/N.", "The stiffness against its softest strain is too small, or too uncertain, to tell whether the structure is mechanically stable."]}, "run_times": {"this_property": ["r²SCAN+rVV10 finite-difference Γ-point phonons with their ground state (16 atoms, 45 k-points): 93 s on 16 vCPUs (Intel Xeon).", "r²SCAN DFPT permittivity and Born charges with their ground state (16 atoms, 45 k-points, further k-points of its own for the field's response): 31 s on 4 vCPUs (Intel Xeon 6975P-C).", "r²SCAN+rVV10 single point with Berry-phase polarisation, 7 runs (16 atoms, 4×4×4 k-mesh): 22 to 32 s each on 4 vCPUs (Intel Xeon), summing to 3.1 min.", "Together these used 39 vCPU-minutes."]}}